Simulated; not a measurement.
{"formula": "Ba3SbO", "space_group": "Pm-3m", "property": "Bader charges", "method": {"name": "r²SCAN+rVV10, with Bader's analysis of the density", "program": "our DFT code", "known_error": "In our tests on over 100 crystals, our DFT code's and VASP's mean charges of an element differed by 0.01 e in the median, and by about 0.3 e at most, in perchlorates, where our DFT code's match a calculation with all the electrons."}, "notes": ["A Bader charge is not an oxidation state: in a salt it's usually smaller, and in an alloy it also counts how the atoms share the space.", "Our own script averages the atoms' charges, and gives any maximum of the density on a bond between two like atoms of a non-metal or metalloid to those atoms.", "Electrons between the atoms, as in an electride, count as an atom's unless the density has a maximum there.", "The values leave out spin–orbit coupling."], "values": {"mean_charges_e": {"Ba": 1.16, "Sb": -1.98, "O": -1.5}, "mean_basin_volumes_Å3": {"Ba": 28.5, "Sb": 54.0, "O": 15.4}}, "structure": {"cell": {"a": 5.37}, "sites": [["Ba", "3c", 0, 0.5, 0.5], ["Sb", "1a", 0, 0, 0], ["O", "1b", 0.5, 0.5, 0.5]], "relaxed_in": "r²SCAN+rVV10", "starting_structure": "a calculated one from the Alexandria database"}, "ground_state": {"method": "r²SCAN+rVV10", "program": "our DFT code", "energy_above_hull_meV_per_atom": 29, "magnetic_order": "none"}, "run_times": {"this_property": ["Our DFT code, r²SCAN+rVV10 single point with Bader charges (5 atoms, 9×9×9 k-mesh): 11 s on 4 vCPUs (AMD EPYC)."]}}